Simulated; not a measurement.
{"formula": "CaLa2Se3", "space_group": "Immm", "property": "optical response and colour of a metal", "method": {"name": "r²SCAN+rVV10", "program": "dft", "known_error": "In our tests on 21 metals, its reflectance near 633 nm missed the measured one by 4 percentage points in the median, but by 19 to 28 in copper, TiN and AuAl₂, and in an earlier test by 38 in VN."}, "notes": ["The spectrum is that of independent particles, without local fields or spin–orbit coupling. The free electrons' damping isn't calculated, but taken as 0.1 eV. The transitions between bands are smeared by 0.1 eV, and their lifetimes, which would smooth peaks and dips, are left out.", "A reflectance is a flat surface's at normal incidence, and the colour is that of its mirror reflection in daylight. They and ε are means over polarisations. The film is free-standing and has that mean ε, and the sunlight is AM1.5G. The sphere is far smaller than the wavelength, and a value for a range is a mean over photon energy. The dip is the lowest clear local minimum from 390 to 750 nm, and its place is only rough.", "r²SCAN+rVV10 misplaces the f levels of La, so the transitions from or to them are unreliable.", "The lowest plasmon is taken as the first energy at which ε₁ rises through zero with an ε₂ under 2, or under 5 if that zero is sharp. The strongest peak of energy loss can lie far higher. Over 8 eV ε₁ often grazes zero, so the plasmon can be many eV wide, and another zero could have counted. Its energy hasn't been tested against measurement."], "caution": "The crystal's structure or ground state is in some doubt; see the notes after the results.", "structure": {"cell": {"a": 4.226, "b": 6.034, "c": 12.866}, "sites": [["Ca", "2a", 0, 0, 0], ["La", "4i", 0, 0, 0.3323], ["Se", "2d", 0.5, 0, 0.5], ["Se", "4j", 0.5, 0, 0.1587]], "relaxed_in": "r²SCAN+rVV10", "starting_structure": "a calculated one from the Alexandria database"}, "values": {"unscreened_plasma_energy_of_free_electrons_eV": 4.16, "least_unscreened_plasma_energy_over_polarisations_eV": 3.23, "polarisation_of_plasmon_and_onset": "along b", "lowest_plasmon_eV": 11.17, "interband_onset_eV": null, "reflectance_percent": {"450 nm": 9, "550 nm": 18, "633 nm": 16, "650 nm": 15}, "permittivity_at_633_nm": {"ε1": 1.4, "ε2": 2.8}, "dip_in_reflectance": {"wavelength_nm": 440, "reflectance_percent": 9}, "interband_ε2": {"0.5 eV": 16, "0.75 eV": 15, "1 eV": 4.0, "1.25 eV": 2.0, "1.5 eV": 1.6, "2 eV": 2.8, "3 eV": 1.0, "5 eV": 7.5}, "colour_CIELAB": {"L*": 48, "a*": -5, "b*": 19, "C*": 19}, "sunlight_absorbed_by_an_opaque_piece_percent": 54, "daylight_through_a_10_nm_film_percent": 74, "width_of_hyperbolic_range_eV": 0.0, "absorption_of_a_small_sphere_in_water_um2_per_um3": {"400 to 700 nm": 17, "700 to 1350 nm": 29}, "mean_interband_ε2_from_800_to_2500_nm": 9.0}, "ground_state": {"method": "r²SCAN+rVV10", "program": "dft", "energy_above_hull_meV_per_atom": 40, "magnetic_order": "none"}, "notes_on_the_results": {"notes": ["The free electrons' plasma energy is 4.16 eV (4.5 along a, 4.6 along b and 3.2 along c). The plasmon is given for light polarised along b, where the crystal conducts best. That polarisation's ε₁ first rises through zero at 1.77 eV, but with an ε₂ of 2.1 that is too damped to count as a plasmon. With such a loss a zero counts only if its width is under a fifth of its energy, and this one's width is 0.43 eV. The lowest zero that is sharp, or has little loss, is the plasmon at 11.17 eV. By axis, the lowest plasmons are: 1.77 eV along a, none under 8 eV (a zero at 1.77 eV is too damped) along b and none under 8 eV (a zero at 0.44 eV is too damped) along c.", "Up to 8 eV, the mean ε₂ of the transitions between bands has local peaks of 31 at 0.6 eV, 3.0 at 2.2 eV and 8.6 at 5.4 eV. For light polarised along b, the ε₂ of the transitions between bands is already over 1 at 0.3 eV, the lowest energy that is looked at, so no onset is given. But it falls under 1 higher up. Counting only energies below 5 eV, it stays there longest from 2.75 eV, and that stretch ends at 3.39 eV. A clear window, in which it stays under 1 just above the plasmon, is looked for only where the plasmon lies under 5 eV.", "At 633 nm, depending on the polarisation, it reflects 15% along a, 19% along b and 13% along c, a contrast of 6 points.", "Between 0.5 and 5 eV, a small sphere of it in water absorbs with its most prominent peak at 1.49 eV, where its cross-section for each volume is 81 μm² per μm³ and ε is −3.4 + 1.6i for the polarisation that absorbs most. The sphere's plasmon needs ε₁ near −3.5 and a small ε₂.", "From 0.44 eV to 0.58 eV, ε₁ is negative for one polarisation and positive for another, and that is the widest of several such stretches. But to count as hyperbolic it has to be larger in size than ε₂ in both, and no such range is 0.05 eV wide. Within that stretch it comes nearest at 0.48 eV, where ε is −78 + 22i along a, −78 + 23i along b and 15 + 36i along c.", "The remaining notes are on the crystal's structure and ground state.", "Another structure of this formula, one from OQMD in space group P-3m1, lies 19 meV per atom below the crystal."]}, "run_times": {"this_property": ["r²SCAN+rVV10 single point with independent-particle optics (6 atoms, 432 k-points, 117 bands, k·p interpolation between the k-points): 55 s on 4 vCPUs (AMD EPYC)."]}}